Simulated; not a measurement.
{"formula": "Ge5TeSe4", "space_group": "C2/m", "property": "surface energy and band edges", "of": {"face": "(5 1 0)", "termination": "Ge5TeSe4, with Ge5TeSe4 at 2.01 Å beneath it as cut"}, "method": {"name": "r²SCAN on a slab, with HSE06 for the band edges that are marked so", "program": "dft", "known_error": "In our tests on ten faces, ionisation energies were on average 0.4 eV off in HSE06 and 0.8 in r²SCAN, and up to 1.1 and 1.7 too low (MgO), and seven faces' affinities 0.3 and 0.4 eV off on average, and up to 0.9 and 1.2; the surface energy is untested."}, "notes": ["The cut breaks 13.9 Ge–Se (2.69 to 3.00 Å) and 3.5 Ge–Te (2.91 to 2.94 Å) bonds per nm², for the two new faces together.", "The slab is bare and stoichiometric. A learned potential (PET-OMat) chose its cut and starting positions, from which r²SCAN relaxed it, with its middle held. A reconstruction may have been missed.", "The values leave out spin–orbit coupling."], "caution": "Some of these results are doubtful; see the notes after them.", "values": {"surface_energy_J_per_m2": null, "ionisation_energy_eV": 4.28, "electron_affinity_eV": 4.11, "ionisation_energy_hse06_eV": 4.39, "electron_affinity_hse06_eV": 4.05, "gap_at_face_eV": 0.18, "tensile_surface_stress_averaged_over_directions_N_per_m": -0.8, "outer_atoms_move_out_from_slab_middle_A": {"Ge": {"least": -0.16, "greatest": -0.04}, "Se": -0.04, "Te": 0.23}}, "structure": {"cell": {"a": 13.344, "b": 4.028, "c": 9.889, "beta": 119.41}, "sites": [["Ge", "2a", 0, 0, 0], ["Ge", "4i", 0.2057, 0, 0.8047], ["Ge", "4i", 0.4012, 0, 0.6166], ["Te", "2c", 0, 0, 0.5], ["Se", "4i", 0.2017, 0, 0.2914], ["Se", "4i", 0.406, 0, 0.1058]], "relaxed_in": "r²SCAN", "starting_structure": "a calculated one from the Alexandria database", "slab": {"atoms": 90, "thickness_A": 18.1, "surface_cell": {"a": 9.89, "b": 12.08, "gamma": 105.7}}}, "ground_state": {"method": "r²SCAN", "program": "dft", "energy_above_hull_meV_per_atom": 104, "magnetic_order": "none"}, "notes_on_the_results": {"notes": ["Relaxed in a learned potential, the crystal would itself distort in this face's cell. That may have lowered the surface energy by up to 0.06 J/m², so it isn't given as a value. The slab's free planes may have distorted too, so its other values are less sure.", "The surface energy isn't converged with thickness: a thinner slab gives 0.23 J/m².", "The surface stress isn't converged with thickness: a thinner slab gives 0.0 N/m.", "The remaining notes are on the crystal's structure and ground state.", "In r²SCAN, a gap as narrow as this crystal's is often half the real one, or less."]}, "run_times": {"this_property": ["The learned potential PET-OMat, first guess at the structure, which DFT may not use (10 atoms): 9 s on 4 vCPUs (Intel Xeon).", "The learned potential PET-OMat, screening and relaxations of candidate slabs, 3 runs (at most 128 atoms): from 35 s (1 face) to 4.3 min (18 faces) on 16 vCPUs, summing to 5.5 min.", "r²SCAN relaxation in a fixed cell, 6 runs (cell with vacuum): from 41 s (40 atoms, 9 k-points, 5 steps) to 1.9 min (90 atoms, 6 k-points, 7 steps) on 16 vCPUs (AMD EPYC), summing to 7.6 min.", "r²SCAN single point, 8 runs (cell with vacuum): from 12 s (40 atoms, 4 k-points) to 80 s (90 atoms, 9 k-points) on 16 vCPUs (AMD EPYC), summing to 5.6 min.", "r²SCAN single point, 4 runs: from 22 s (10 atoms, 153 k-points) to 38 s (40 atoms, 4 k-points, cell with vacuum) on 4 vCPUs (AMD EPYC), summing to 1.9 min.", "r²SCAN single point with band energies, 3 runs (cell with vacuum): from 90 s (60 atoms, 14 k-points, bands at 15 k-points) to 2.6 min (90 atoms, 9 k-points, bands at 14 k-points) on 16 vCPUs (AMD EPYC), summing to 6.1 min.", "r²SCAN single point with band energies, 2 runs (10 atoms, bands at 1 k-point): 9 s (81 k-points) and 12 s (108 k-points) on 4 vCPUs (AMD EPYC).", "HSE06 single point with band energies, 3 runs (10 atoms, 81 k-points, bands at 5 k-points): 41 to 47 s each on 16 vCPUs (AMD EPYC), summing to 2.2 min.", "HSE06 single point, 3 runs (4 k-points, cell with vacuum): from 89 s (40 atoms) to 3.2 min (60 atoms) on 16 vCPUs (AMD EPYC), summing to 6.2 min.", "Together these used 9.0 vCPU-hours.", "These runs were for 3 cuts of its faces together."]}}